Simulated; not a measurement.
{"formula": "Na3LiBe2F8", "space_group": "P2_1/c", "property": "Bader charges", "method": {"name": "r²SCAN, with Bader's analysis of the density", "program": "our DFT code", "known_error": "In our tests on over 100 crystals, our DFT code's and VASP's mean charges of an element differed by 0.01 e in the median, and by about 0.3 e at most, in perchlorates, where our DFT code's match a calculation with all the electrons."}, "notes": ["A Bader charge is not an oxidation state: in a salt it's usually smaller, and in an alloy it also counts how the atoms share the space.", "Our own script averages the atoms' charges, and gives any maximum of the density on a bond between two like atoms of a non-metal or metalloid to those atoms.", "The remaining notes are on the crystal's structure and ground state.", "The gap of a halide in r²SCAN is typically 25 to 35% too narrow, by our tests."], "values": {"mean_charges_e": {"Na": 0.91, "Li": 0.91, "Be": 1.78, "F": -0.9}, "mean_basin_volumes_Å3": {"Na": 8.2, "Li": 2.9, "Be": 1.3, "F": 15.2}}, "structure": {"cell": {"a": 6.485, "b": 9.477, "c": 9.914, "beta": 93.74}, "sites": [["Na", "4e", 0.15, 0.1143, 0.4209], ["Na", "4e", 0.139, 0.7233, 0.3607], ["Na", "4e", 0.3323, 0.0646, 0.1102], ["Li", "4e", 0.449, 0.1283, 0.6964], ["Be", "4e", 0.1237, 0.0801, 0.8425], ["Be", "4e", 0.3963, 0.6651, 0.0878], ["F", "4e", 0.0409, 0.0197, 0.2214], ["F", "4e", 0.0581, 0.1597, 0.9675], ["F", "4e", 0.1835, 0.1911, 0.7339], ["F", "4e", 0.1937, 0.5979, 0.0268], ["F", "4e", 0.3192, -0.0077, 0.8866], ["F", "4e", 0.352, 0.7144, 0.688], ["F", "4e", 0.4627, 0.0537, 0.3376], ["F", "4e", 0.4819, 0.2227, 0.532]], "relaxed_in": "r²SCAN", "starting_structure": "a calculated one from the Materials Project"}, "ground_state": {"method": "r²SCAN", "program": "our DFT code", "energy_above_hull_meV_per_atom": 0, "magnetic_order": "none"}, "run_times": {"this_property": ["Our DFT code, r²SCAN single point with Bader charges (56 atoms, 60 k-points): 20 s on 16 vCPUs (AMD EPYC)."]}}